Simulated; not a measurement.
{"formula": "Ba4PtTi2O10", "space_group": "Cmce", "property": "dielectric response", "method": {"name": "r²SCAN perturbation theory, at 0 K", "program": "dft", "known_error": "In our tests against measurements, in r²SCAN, electronic permittivities under 5, in transition metals' compounds, were typically 10% off (4 crystals), and static ones from 20 to 40 were 16% off (20, mostly measured at room temperature)."}, "notes": ["The indices and the reflectance, at normal incidence, hold well below the gap and above the vibrations, and the polarisability is by Clausius and Mossotti's relation. A single permittivity is a mean over directions, and the single index and the reflectance follow from the mean electronic permittivity. The principal indices are listed lowest first, and the birefringence is their spread.", "Tensors have x along a and y in the plane of a and b, and a Born tensor is that of the atom at its site's listed position, with a row for each direction of the field. An element's sites are numbered in the structure's order.", "The listed frequencies are harmonic, at Γ and transverse, with each degenerate set given once. Stability away from Γ wasn't calculated.", "The values leave out spin–orbit coupling.", "The remaining notes are on the crystal's structure and ground state.", "In our tests on compounds of Rh, Ir, Pd, Pt or Au with oxygen or a halogen, the gap in r²SCAN was typically 30 to 50% narrower than HSE06's, which may itself be too wide.", "With spin–orbit coupling a gap in r²SCAN is usually too narrow, so it needn't be nearer the real one than the gap without."], "caution": "Some of these results are doubtful; see the notes after them.", "values": {"static_permittivity": 25.1, "electronic_permittivity": 4.6, "ionic_permittivity": 20.5, "refractive_index": 2.14, "principal_refractive_indices": [2.099, 2.148, 2.183], "birefringence": 0.084, "reflectance_below_the_gap": 0.132, "electronic_polarisability_Å3_per_formula_unit": 33.1, "static_permittivity_tensor": [[23.9, 0, 0], [0, 16.8, 0], [0, 0, 34.7]], "electronic_permittivity_tensor": [[4.41, 0, 0], [0, 4.62, 0], [0, 0, 4.77]], "born_charges_e": [{"site": "Ba1", "mean": 2.89, "tensor": [[3.05, 0, 0], [0, 2.78, 0.06], [0, 0.11, 2.84]]}, {"site": "Ba2", "mean": 2.87, "tensor": [[2.7, 0, 0], [0, 3.44, 0.71], [0, 0.43, 2.46]]}, {"site": "Pt", "mean": 2.0, "tensor": [[1.44, 0, 0], [0, 2.28, -0.21], [0, -0.74, 2.26]]}, {"site": "Ti", "mean": 5.13, "tensor": [[5.12, 0, 0], [0, 4.54, -0.71], [0, -0.68, 5.72]]}, {"site": "O1", "mean": -2.9, "tensor": [[-3.96, 0, 1.97], [0, -1.34, 0], [1.9, 0, -3.41]]}, {"site": "O2", "mean": -2.23, "tensor": [[-1.53, 0, 0], [0, -2.19, -0.2], [0, -0.14, -2.98]]}, {"site": "O3", "mean": -2.42, "tensor": [[-1.7, 0, 0], [0, -4.02, 0.12], [0, 0.19, -1.52]]}, {"site": "O4", "mean": -2.17, "tensor": [[-2.2, -0.42, -0.02], [-0.48, -2.18, 0.28], [-0.05, 0.63, -2.12]]}], "infrared_active_frequencies_cm-1": [55, 64, 64, 89, 91, 93, 113, 115, 115, 125, 126, 127, 135, 153, 193, 200, 223, 235, 256, 257, 290, 310, 312, 322, 342, 347, 395, 406, 413, 422, 432, 506, 510, 522, 557, 563, 587, 659, 719, 779], "permittivity_that_each_adds": [4.45, 0.44, 0.09, 1.36, 0.22, 1.17, 0.62, 0.05, 0.84, 1.08, 2.35, 0.94, 0.4, 0.61, 0.02, 0.01, 0.0, 0.0, 1.12, 0.56, 0.0, 0.22, 1.3, 0.23, 0.25, 0.06, 0.0, 0.06, 0.0, 0.02, 0.29, 0.23, 0.29, 0.67, 0.09, 0.11, 0.01, 0.04, 0.26, 0.06], "other_optical_frequencies_cm-1": [58, 59, 65, 69, 78, 87, 93, 102, 103, 105, 107, 109, 117, 118, 120, 124, 148, 151, 152, 165, 166, 202, 204, 210, 212, 233, 243, 244, 263, 283, 286, 287, 301, 317, 328, 362, 362, 376, 377, 383, 384, 400, 404, 420, 433, 472, 502, 540, 543, 564, 565, 570, 573, 575, 603, 605, 676, 724, 804], "highest_polar_longitudinal_frequency_cm-1": 806}, "structure": {"cell": {"a": 5.786, "b": 13.403, "c": 13.134}, "sites": [["Ba", "8f", 0, 0.0306, 0.3593], ["Ba", "8f", 0, 0.2346, 0.1049], ["Pt", "4a", 0, 0, 0], ["Ti", "8f", 0, 0.1368, 0.8444], ["O", "8e", 0.25, 0.3767, 0.25], ["O", "8f", 0, 0.0352, 0.151], ["O", "8f", 0, 0.2302, 0.351], ["O", "16g", 0.2251, 0.1095, 0.9615]], "relaxed_in": "r²SCAN", "starting_structure": "a calculated one from the Materials Project"}, "ground_state": {"method": "r²SCAN", "program": "dft", "energy_above_hull_meV_per_atom": 0, "magnetic_order": "none"}, "notes_on_the_results": {"notes": ["The k-mesh may be coarse for the vibrations. It wasn't refined further, since a small error in their forces would change the static permittivity by under 4%.", "Of the 20.5 that the ions add to the mean permittivity, 4.45 comes from the vibration at 55 cm⁻¹ (kinetic energy 48% Ba, 24% O and 22% Pt) and 2.35 from that at 126 cm⁻¹ (64% O, 23% Ba and 13% Ti). The polar vibrations' mean frequency, weighted by what each adds and taken over inverse squares, is 91 cm⁻¹.", "The lowest optical vibration's kinetic energy is 48% Ba, 24% O and 22% Pt, and the highest one's 94% O.", "The structure's symmetry forbids piezoelectricity.", "The remaining notes are on the crystal's structure and ground state.", "The ground state's band edges weren't searched for again with spin–orbit coupling, so its gap with that may be too wide."]}, "run_times": {"this_property": ["r²SCAN DFPT Γ-point phonons, permittivity and Born charges with their ground state (34 atoms, 30 k-points, further k-points of its own for the field's response): 3.3 min on 16 vCPUs (AMD EPYC)."]}}